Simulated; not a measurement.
{"formula": "InSb", "space_group": "F-43m", "property": "a first look at the phonon spectrum and its stability", "method": {"name": "harmonic phonons in a learned potential, starting from the crystal as relaxed in r²SCAN+rVV10", "program": "the learned potential PET-MAD", "settings": {"potential": "PET-MAD"}, "run_in": "PET-MAD", "by_quantity": ["standard entropy: PET-MAD, harmonic, on a structure that the potential relaxed and DFT didn't, at 298 K", "heat capacity: PET-MAD, harmonic, at constant volume, on a structure that the potential relaxed and DFT didn't, at 298 K", "highest phonon at Γ without LO–TO splitting: PET-MAD, harmonic, on a structure that the potential relaxed and DFT didn't"], "in_general": "The potential, and not DFT, relaxes the crystal. Force constants come from moving each atom in a supercell. A potential has no electric fields or spins, so the LO–TO splitting is missing. In PET-MAD, 14 of 217 non-magnetic crystals known at room temperature have imaginary modes, and nine in ten of the stable ones' entropies lie within 8% of measured ones (CRC Handbook; Robie and Hemingway, 1995). The potential gives the forces, and no DFT is run. Our own scripts relax the crystal, and find the force constants and frequencies at the calculated wavevectors. phonopy interpolates, and the scripts sum over its modes."}, "notes": ["Harmonic phonons in the learned potential PET-MAD, which learned r²SCAN, from moving each atom in a supercell at least 22 Å across. The potential itself relaxed the crystal, to 34.94 Å³ per atom, and every value here is for that structure, which DFT didn't relax. The potential has no electric fields, so a polar insulator's LO–TO splitting is missing, and the top of its spectrum may be too low.", "Dispersion: every mode's frequency in cm⁻¹ along three lines from Γ, in the reciprocal axes of the conventional cell, up to the wave that doubles the primitive cell. A point with * is interpolated."], "structure": {"cell": {"a": 6.522}, "sites": [["In", "4a", 0, 0, 0], ["Sb", "4c", 0.25, 0.25, 0.25]], "relaxed_in": "r²SCAN+rVV10", "starting_structure": "a measured one from the Crystallography Open Database"}, "values": {"has_no_imaginary_phonon_by_a_learned_potential": true, "lowest_optical_phonon_at_Γ_(negative_if_imaginary)_by_a_learned_potential_in_cm⁻¹": 175, "highest_phonon_at_Γ_without_the_LO_shift_by_a_learned_potential_in_cm⁻¹": 175, "lowest_phonon_among_the_waves_that_double_the_cell_(negative_if_imaginary)_by_a_learned_potential_in_cm⁻¹": 37, "most_imaginary_phonon_(negative_or_0_if_there_is_none)_by_a_learned_potential_in_cm⁻¹": 0, "top_of_the_phonon_spectrum_by_a_learned_potential_in_cm⁻¹": 181, "mean_phonon_frequency_by_a_learned_potential_in_cm⁻¹": 117, "ratio_of_the_lowest_phonon_gap's_upper_edge_to_its_lower_(1_if_there_is_no_gap)_by_a_learned_potential": 1, "zero-point_energy_by_a_learned_potential_in_meV_per_atom": 21.8, "vibrational_entropy_at_298_K_by_a_learned_potential_in_J/(K·mol_of_atoms)": 43.5, "harmonic_heat_capacity_at_298_K_by_a_learned_potential_in_J/(K·mol_of_atoms)": 24.2}, "notes_on_the_results": {"notes": ["Stability: no mode is imaginary at the wavevectors that were calculated, and the interpolation finds none between them, though it can miss a weak instability to a uniform strain.", "At Γ the optical modes are at 175 (×3) cm⁻¹. The whole spectrum's top is 181 cm⁻¹.", "On the zone's boundary, where a wave doubles the cell, the lowest mode at each point is 37 cm⁻¹ at L and 45 cm⁻¹ at X. The softest has 52% of its kinetic energy on In and 48% on Sb, and moves the atoms mostly across the wavevector.", "The spectrum has no gap wider than 6 cm⁻¹.", "The mean frequency is 117 cm⁻¹. By element it is 114 for In and 120 for Sb. At 298 K the root-mean-square displacement along one axis is 0.121 Å for In and 0.111 Å for Sb.", "The zero-point energy is 21.8 meV per atom, and the vibrational free energy, with it, is −55 meV per atom at 298 K, −221 at 600 K and −500 at 1000 K. At 298 K the entropy is 43.5 and the heat capacity at constant volume 24.2 J/(K·mol of atoms), which is 97% of 3R. These leave out anharmonicity, thermal expansion and any part of the electrons or spins.", "Along (ζ, 0, 0), ζ = 0: 0 (×3), 175 (×3); ζ = 1/4*: 28 (×2), 41, 173 (×2), 179; ζ = 1/2: 42 (×2), 83, 169 (×2), 177; ζ = 3/4*: 45 (×2), 117, 164, 169 (×2); ζ = 1: 45 (×2), 139, 150, 170 (×2).", "Along (ζ, ζ, 0), ζ = 0: as above; ζ = 1/4: 26, 37, 62, 170, 173, 181; ζ = 1/2: 42, 58, 105, 153, 170, 178; ζ = 3/4: 46, 60, 129, 141, 169, 176; ζ = 1: 45 (×2), 139, 150, 170 (×2).", "Along (ζ, ζ, ζ), ζ = 0: as above; ζ = 1/8*: 20 (×2), 41, 174 (×2), 178; ζ = 1/4*: 31 (×2), 79, 173 (×2), 176; ζ = 3/8*: 35 (×2), 113, 164, 172 (×2); ζ = 1/2: 37 (×2), 130, 156, 172 (×2)."]}, "run_times": {"this_calculation": ["The learned potential PET-MAD, relaxation, and finite-displacement phonons in a supercell (256 atoms, 12 displacements): 18 s on 4 vCPUs (AMD EPYC).", "phonopy, phonon spectrum and thermal properties from given force constants (2 atoms): 2 s on 4 vCPUs (AMD EPYC).", "phonopy, phonon dispersion from given force constants (2 atoms): 1 s on 4 vCPUs (AMD EPYC).", "Together these used 84 vCPU-seconds."]}}